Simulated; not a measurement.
{"formula": "ZrNi5Si2", "space_group": "Immm", "property": "relaxed structure and formation energy", "method": {"name": "r²SCAN", "program": "dft", "known_error": "On alloys and other crystals with few anions or none in our tests, it missed measured formation enthalpies by 0.05 eV per atom and volumes by 1.5% on average. Its competing phases and elements may have used any of our builds. Put on one zero, their energies agreed within 0.13 meV per atom in nine of ten, but about one magnetic run in fifty ended in another state."}, "notes": ["A learned potential took the relaxation's first steps, and DFT finished it. No distortion of lower symmetry was looked for, except any that an order of spins or orbitals brings, so the crystal may be unstable against one.", "The hull is built from a list of measured and predicted phases of these elements, in the same method. Most of those were relaxed by a learned potential and then loosely by DFT, which in a few left the potential's cell as it was.", "In our tests the cohesive energies of 22 transition metals missed by 0.4 eV per atom on average, and a compound carries its elements' errors in proportion.", "The states at the Fermi level are averaged over about 0.1 eV.", "A label such as Ni1 counts that element's sites, in the structure's order.", "The formation energy is relative to ω-Zr (lower in r²SCAN than its usual form), ferromagnetic fcc Ni and diamond Si.", "Our list of phases has no other structure of this formula, so none was compared."], "values": {"formation_energy_eV_per_atom": -0.55, "energy_above_hull_meV_per_atom": 104, "cohesive_energy_eV_per_atom": 5.34, "band_gap_eV": 0.0, "states_at_fermi_level_per_eV_per_atom": 0.63, "unenhanced_sommerfeld_coefficient_mJ_per_K2_per_mol_of_atoms": 1.48, "density_g_per_cm3": 7.35, "volume_Å3_per_atom": 12.45, "magnetic_order": "none", "dimensions_of_bonding": 3, "is_polar": false, "nearest_neighbours_Å": {"Ni–Si": 2.21, "Zr–Si": 2.8}, "neighbours": {"Zr": "4 Si at 2.80 Å, 14 Ni (8 at 2.95, 2 at 3.25 and 4 at 3.37 Å) and 2 Zr at 3.46 Å", "Ni1": "2 Si at 2.21 Å (180° apart), 8 Ni at 2.49 Å and 2 Zr at 3.25 Å", "Ni2": "3 Si (1 at 2.21 and 2 at 2.33 Å), 6 Ni (3 at 2.49, 1 at 2.56 and 2 at 2.65 Å) and 2 Zr at 2.95 Å", "Si": "7 Ni (3 at 2.21 and 4 at 2.33 Å) and 2 Zr at 2.80 Å"}, "shortest_distances_of_other_pairs_Å": {"Si–Si": 3.46}, "lowest_mixture_of_other_formulas": [{"formula": "Zr6Ni16Si7", "space_group": "Fm-3m", "share_of_atoms": 0.604, "formation_energy_eV_per_atom": -0.787, "structure_is_from": "the Materials Project"}, {"formula": "Ni3Si", "space_group": "Pm-3m", "share_of_atoms": 0.333, "formation_energy_eV_per_atom": -0.437, "structure_is_from": "the Materials Project"}, {"formula": "Ni2Si", "space_group": "Pnma", "share_of_atoms": 0.062, "formation_energy_eV_per_atom": -0.529, "structure_is_from": "the Materials Project"}], "energy_above_that_mixture_meV_per_atom": 104}, "structure": {"cell": {"a": 3.464, "b": 6.51, "c": 8.832}, "sites": [["Zr", "2a", 0, 0, 0], ["Ni", "2d", 0.5, 0, 0.5], ["Ni", "8l", 0, 0.1909, 0.3548], ["Si", "4j", 0.5, 0, 0.2494]], "relaxed_in": "r²SCAN", "before_relaxation": {"source": "a calculated one from the Alexandria database", "space_group": "Immm", "cell": {"a": 3.495, "b": 6.578, "c": 8.909}, "sites": [["Zr", "2a", 0, 0, 0], ["Ni", "2d", 0.5, 0, 0.5], ["Ni", "8l", 0, 0.1916, 0.3553], ["Si", "4j", 0.5, 0, 0.2489]]}}, "notes_on_the_results": {"notes": ["No lower state came from starting with parallel or opposed spins."]}, "run_times": {"relaxation_and_ground_state": ["The learned potential PET-OMat, first guess at the structure, which DFT may not use (8 atoms): 11 s on 4 vCPUs (Intel Xeon).", "r²SCAN single point, 7 runs (8 atoms): from 13 s (360 k-points, light settings) to 37 s (864 k-points) on 4 vCPUs (Intel Xeon), summing to 2.8 min.", "r²SCAN single point, 4 runs (16 atoms, spin-polarised, light settings): from 9 s to 19 s (both of those: 180 k-points) on 16 vCPUs, summing to 56 s.", "r²SCAN relaxation (8 atoms, 432 k-points, 6 steps): 10 s on 16 vCPUs (Intel Xeon).", "r²SCAN single point with band energies (8 atoms, 576 k-points, bands at 353 k-points): 19 s on 16 vCPUs (Intel Xeon).", "Together these used 35 vCPU-minutes."]}}